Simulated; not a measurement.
{"formula": "Ba5Mg3", "space_group": "P4/mmm", "property": "Bader charges", "method": {"name": "r²SCAN, with Bader's analysis of the density", "program": "our DFT code", "known_error": "In our tests on over 100 crystals, our DFT code's and VASP's mean charges of an element differed by 0.01 e in the median, and by about 0.3 e at most, in perchlorates, where our DFT code's match a calculation with all the electrons."}, "notes": ["Sites are numbered by element in the order of the structure's list, and are given only where an element's atoms differ by 0.05 e or more.", "A Bader charge is not an oxidation state: in a salt it's usually smaller, and in an alloy it also counts how the atoms share the space.", "Our own script averages the atoms' charges, and gives any maximum of the density on a bond between two like atoms of a non-metal or metalloid to those atoms."], "caution": "Some of these results are doubtful; see the notes after them.", "structure": {"cell": {"a": 4.388, "c": 20.253}, "sites": [["Ba", "1a", 0, 0, 0], ["Ba", "2g", 0, 0, 0.2146], ["Ba", "2h", 0.5, 0.5, 0.3943], ["Mg", "1b", 0, 0, 0.5], ["Mg", "2h", 0.5, 0.5, 0.1079]], "relaxed_in": "r²SCAN", "starting_structure": "a calculated one from the Alexandria database"}, "values": {"mean_charges_e": null}, "ground_state": {"method": "r²SCAN", "program": "our DFT code", "energy_above_hull_meV_per_atom": 8, "magnetic_order": "ferromagnetic", "kind_of_order_is_decided_in_this_method": false}, "notes_on_the_results": {"notes": ["A run for this analysis departs from the ground state's: a moment differs by 0.29 μB. So one of the two isn't converged, or they are in different states. For that reason its figures, which follow, don't count as the crystal's values.", "Bader charges, in e, as each element's mean: Ba +0.73 and Mg −1.22.", "Where an element's atoms differ, their charges by site are: Ba1 +0.92, Ba2 +0.69, Ba3 +0.67, Mg1 −1.35 and Mg2 −1.15.", "The atoms' regions have mean volumes, in Å³, of: Ba 45.2 and Mg 54.7.", "The remaining notes are on the crystal's structure and ground state.", "The magnetic order is undecided, since a rougher run with opposed spins, which are slight within the atomic spheres, ended near or below parallel spins and wasn't followed up. DFT often gives a metal weak moments that the real one lacks, so this one's may not be real."]}, "run_times": {"this_property": ["Our DFT code, r²SCAN single point with Bader charges, 2 runs (8 atoms, 256 k-points, spin-polarised): 2.0 min each on 4 vCPUs (AMD EPYC)."]}}